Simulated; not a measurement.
{"formula": "NaSi2N3", "space_group": "Cmc2_1", "property": "band gap", "method": {"name": "HSE06, without phonons or spin–orbit coupling, but for the values that name the coupling", "program": "dft"}, "notes": ["HSE06's band edges were sought on its k-mesh, at points where the ground state's bands lie at or near their edges, and where its own levels pointed to a narrower gap. So a place that symmetry doesn't fix is usually taken from those bands, and is only rough.", "Coordinates of k are in the reciprocal axes of the conventional cell."], "structure": {"cell": {"a": 9.453, "b": 5.489, "c": 4.875}, "sites": [["Na", "4a", 0, 0.1638, 0], ["Si", "8b", 0.1708, 0.3462, 0.4728], ["N", "4a", 0, 0.2735, 0.5152], ["N", "8b", 0.2192, 0.3747, 0.1253]], "relaxed_in": "r²SCAN", "starting_structure": "a calculated one from the Materials Project"}, "values": {"band_gap_eV": 5.76, "gap_type": "indirect", "valence_top_at": "near k = (0, 0, 0.27)", "conduction_bottom_at": "Γ", "least_direct_gap_eV": 5.83, "least_direct_gap_at": "Γ", "band_gap_with_spin_orbit_eV": 5.76}, "ground_state": {"method": "r²SCAN", "program": "dft", "energy_above_hull_meV_per_atom": 0, "band_gap_eV": 4.94, "magnetic_order": "none"}, "notes_on_the_results": {"notes": ["Spin–orbit coupling doesn't change the gap in r²SCAN on this structure, and so is taken not to change HSE06's."], "on_the_method": {"known_error": "In our tests on crystals other than halides to which it gave 4 to 6 eV, HSE06 missed 14 measured band gaps by 0.4 eV on average, nearly always too narrow, and 28 edges of absorption by as much, either way."}}, "run_times": {"this_property": ["HSE06 single point with band energies (12 atoms, 48 k-points, bands at 1 k-point): 13 s on 16 vCPUs (AMD EPYC).", "r²SCAN+SOC single point with band energies (12 atoms, 72 k-points, with a search for the band edges over many further k-points): 15 s on 16 vCPUs (AMD EPYC).", "Together these used 7.5 vCPU-minutes.", "Of these, the runs added for a study of the band edges with spin–orbit coupling (methods run: r²SCAN+SOC) used 4.0 vCPU-minutes.", "A calculation may also rest on runs that weren't added for it."]}}